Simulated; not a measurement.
{"formula": "Na2MnScTe4", "space_group": "P2/m", "property": "band gap", "method": {"name": "HSE06, without phonons or spin–orbit coupling", "program": "dft", "known_error": "In our tests HSE06 and r²SCAN disagreed on which magnets are half-metals, as on Co₂MnSi and Co₂FeSi, and we have no test of one spin's gap against measurement."}, "notes": ["HSE06 exaggerates a metal's splitting of the spins, and can make a half-metal of one that really has no such gap, or no moments.", "The calculation keeps the crystal's symmetry, so it could miss a gap that needs orbitals or charges to order, or atoms to pair.", "The remaining notes are on the crystal's structure and ground state.", "r²SCAN+rVV10 can give a metal moments that are too large, or that the real one lacks, and can choose the wrong order."], "structure": {"cell": {"a": 7.147, "b": 4.147, "c": 7.815, "beta": 107.55}, "sites": [["Na", "1a", 0, 0, 0], ["Na", "1e", 0.5, 0.5, 0], ["Mn", "1f", 0, 0.5, 0.5], ["Sc", "1g", 0.5, 0, 0.5], ["Te", "2m", 0.2334, 0, 0.7157], ["Te", "2n", 0.2531, 0.5, 0.2814]], "relaxed_in": "r²SCAN+rVV10", "starting_structure": "a calculated one from the Alexandria database"}, "values": {"band_gap_eV": 0.0, "gap_of_one_spin_eV": 1.63}, "ground_state": {"method": "r²SCAN+rVV10", "program": "dft", "energy_above_hull_meV_per_atom": 30, "band_gap_eV": 0.0, "band_gap_with_spin_orbit_eV": 0.0, "magnetic_order": "ferromagnetic"}, "notes_on_the_results": {"notes": ["It is a half-metal in HSE06: the minority spin has a gap of 1.63 eV, with the Fermi level about 0.1 eV above the gap's lower edge.", "In r²SCAN+rVV10 it isn't a half-metal."]}, "run_times": {"this_property": ["HSE06 single point with band energies, 2 runs (8 atoms, 72 k-points, bands at 13 k-points, spin-polarised): 86 to 88 s each on 16 vCPUs (Intel Xeon).", "PBEsol+U single point, 2 runs (8 atoms, 12 k-points, spin-polarised): 9 to 11 s each on 4 vCPUs (Intel Xeon).", "PBEsol+U search for the lowest filling of the orbitals (8 atoms, 12 k-points, spin-polarised, light settings): 8 s on 4 vCPUs (Intel Xeon).", "Together these used 48 vCPU-minutes."]}}